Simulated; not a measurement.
{"property": "the formation energy and dipole of a step, from a vicinal face", "crystal": "hcp Co", "terrace": "(0001)", "step": "the close-packed steps (A and B in turn)", "vicinal_face": "(0 1 -1 10)", "PBEsol_sizes_ang": {"terraces' width": 10.63, "step's period": 2.45, "step's height": 1.98}, "series": ["The close-packed steps (A and B in turn) on Co(0001), by the terraces' width", "The close-packed steps (A and B in turn) between (0001) terraces, on the (0 1 -1 10) faces of hcp crystals, by the crystal"], "method": "Plane-wave PAW DFT in VASP 6.6.1, in r²SCAN+rVV10, PBEsol, RPBE and LDA, with the dataset Co (made for PBE), a cutoff of 400 eV and 0.3 eV of first-order Methfessel–Paxton smearing, from which the energies are extrapolated to none. In rVV10, b is 11.95. PBEsol relaxed the atoms, keeping their symmetry, until no force passed 0.009 eV/Å, with rough real-space projectors and 16 k-points in the whole zone. Each method's energy is a single point on that structure, stretched to the method's own bulk lattice, on 84 k-points in PBEsol and as dense a mesh in the others. Each slab's energy includes a small correction for the truncation of its Ewald sum. The runs began ferromagnetic, with collinear spins. There is no spin–orbit, zero-point or thermal term. No reconstruction was tried, though some real faces and edges have one.", "definitions": "A vicinal face is a regular staircase of terraces and steps, each one layer high. The step's energy is the face's energy less that of its terraces, for each period or length of step, so it includes the steps' interaction at this spacing. The terraces' part is read from a straight line through the energies of relaxed flat slabs of 4 to 13 layers, whose single points have 2025 k-points, at as many Co atoms for the area projected on the terrace. That fit, and the mean that gives the terrace's work function, weight the thicker slabs more. The crystal's two sorts of layer take turns, so the values are means over the two steps of a cell. The dipole is the fall in the work function from the flat terrace's, times the face's area for each period of step and the vacuum's permittivity, and is positive with its positive end outward. Each slab was cut from the bulk crystal with a centre of inversion, so that its two faces are alike, and no atom is held. Lengths are in Å, and atoms are listed from the outermost in. Neighbours are those within 2.92 Å as cut. An atom's move and the mean change in its distances to them are from the slab as cut. Its d centre is the mean energy of its filled d states, relative to the Fermi level. Its moment is that within its PAW sphere.", "known_errors": "This method missed our check against 13 measured step energies, some of which are free energies at high temperature. r²SCAN+rVV10's median error was 17% (PBEsol 11%, LDA 14%, RPBE 41%), within our mark of 20%, but only 61% of clearly different pairs came in the right order, where we asked for 80%. Its eight values on Cu, Ag, Pt and Pb were all within 20%, and two on TiN(100) within 31%. On Nb(110) it was five times the measured value, whose surface probably held oxygen. Its dipoles were 28% under the measured one on Cu(111), and 76% under on Pt(111). In PBEsol tests, steps' energies on Cu(111), Cu(100), Ru(0001), Mo(110) and Ir(111) stayed within ±1.5% in slabs 16 to 24 Å thick. Al's were up to 17% higher at 18 Å than at 24 Å with a denser k-mesh and wider smearing, and their dipoles were up to 3.5 times as large, or of the other sign. From 24 to 36 Å, four of Al's then stayed within ±3%, though their dipoles still moved by 10 to 28%. One on Ir(110) varied by ±9% from 18 to 30 Å, one on Pb(100) by ±10% from 18 to 24 Å, and one on Pb(111) by ±13% from 18 to 36 Å. On wide terraces of Cu and Ag, a k-mesh 1.7 times as dense each way moved them by 1 to 3%. Relaxing in each method moved those on Cu, Ru, Mo and TiN(100) by at most 0.5%. None of 13 steps found a lower structure when shaken in a cell twice as long. For cobalt, r²SCAN+rVV10 may be unreliable. Unlike PBEsol, RPBE and the LDA, it puts the fcc crystal below the hcp one in our runs, and its energies of steps on fcc Co(100) are 53 to 71% above PBEsol's.", "step_energy_meV_per_period": {"r²SCAN+rVV10": 482, "PBEsol": 478, "RPBE": 392, "LDA": 505}, "step_energy_meV_per_ang": {"r²SCAN+rVV10": 195.7, "PBEsol": 195.0, "RPBE": 155.9, "LDA": 207.6}, "agreement": "The methods agree on its sign, and their range is 24% of their mean.", "changes_in_PBEsol's_energy_per_period_in_numerical_checks": {"a slab about 13 Å thick in place of 18": "-1 meV (0%)", "a k-mesh about 1.25 times as coarse each way": "-3 meV (1%)", "the two flat slabs of the nearest thicknesses in place of the line through all": "-2 meV (0%)"}, "vicinal_face's_surface_energy_J_per_m2": {"r²SCAN+rVV10": 2.774, "PBEsol": 2.77, "RPBE": 2.059, "LDA": 3.029}, "vicinal_face's_work_function_eV": {"r²SCAN+rVV10": 4.78, "PBEsol": 4.84, "RPBE": 4.5, "LDA": 5.13}, "step_dipole_debye_per_period": {"r²SCAN+rVV10": 0.216, "PBEsol": 0.191, "RPBE": 0.179, "LDA": 0.179}, "change_in_PBEsol's_dipole_on_the_thinner_slab": "-0.001 debye (1%)", "in_PBEsol": {"missing_neighbours_per_period_beyond_the_terraces'": 2.0, "estimate_from_the_terrace's_energy_and_square_roots_of_neighbour_counts_meV_per_period": 614, "fall_in_the_step's_energy_by_relaxation_meV_per_period": 40, "slab": {"face": "(0 1 -1 10)", "atoms": {"Co": 90}, "thickness_in_the_terrace's_layers": 9.0, "cell_ang": [[2.454, 0.0, 0.0], [0.0, 21.617, 0.0], [0.0, 0.0, 29.3]], "upper_face's_atoms_that_lack_neighbours": ["Co at 1.23 19.24 23.17; 7 neighbours; moved by +0.00 -0.04 -0.11; bonds -1.8%; d centre -2.01 eV; 1.81 μB", "Co at 1.23 7.73 23.04; 7 neighbours; moved by +0.00 -0.05 -0.11; bonds -2.0%; d centre -1.98 eV; 1.79 μB", "Co at 0.00 17.19 22.81; 9 neighbours; moved by +0.00 -0.01 -0.08; bonds -1.2%; d centre -2.04 eV; 1.68 μB", "Co at 0.00 5.68 22.71; 9 neighbours; moved by +0.00 -0.01 -0.06; bonds -1.1%; d centre -2.04 eV; 1.68 μB", "Co at 1.23 15.12 22.46; 9 neighbours; moved by +0.00 +0.01 -0.05; bonds -0.8%; d centre -2.03 eV; 1.69 μB", "Co at 1.23 3.61 22.33; 9 neighbours; moved by +0.00 +0.00 -0.04; bonds -0.8%; d centre -2.03 eV; 1.69 μB", "Co at 0.00 13.03 22.08; 9 neighbours; moved by +0.00 +0.01 -0.03; bonds -0.7%; d centre -2.03 eV; 1.70 μB", "Co at 0.00 1.53 21.96; 9 neighbours; moved by +0.00 +0.01 -0.03; bonds -0.9%; d centre -2.05 eV; 1.70 μB", "Co at 1.23 10.94 21.71; 9 neighbours; moved by +0.00 +0.01 -0.01; bonds -0.7%; d centre -2.04 eV; 1.72 μB", "Co at 1.23 21.07 21.66; 10 neighbours; moved by +0.00 +0.02 +0.06; bonds +0.1%; d centre -2.09 eV; 1.68 μB", "Co at 0.00 8.87 21.37; 11 neighbours; moved by +0.00 +0.02 +0.04; bonds -0.3%; d centre -2.17 eV; 1.59 μB"]}}, "terrace's_surface_energy_J_per_m2": {"r²SCAN+rVV10": 2.528, "PBEsol": 2.523, "RPBE": 1.865, "LDA": 2.764}, "terrace's_work_function_eV": {"r²SCAN+rVV10": 5.08, "PBEsol": 5.11, "RPBE": 4.74, "LDA": 5.39}, "bulk_lattices_ang": {"r²SCAN+rVV10": {"a": 2.465, "c": 4.004}, "PBEsol": {"a": 2.454, "c": 3.961}, "RPBE": {"a": 2.514, "c": 4.067}, "LDA": {"a": 2.43, "c": 3.918}}, "bulk_moments_muB": {"r²SCAN+rVV10": 1.8, "PBEsol": 1.59, "RPBE": 1.66, "LDA": 1.51}, "run_times": ["r²SCAN+rVV10 fit of a bulk lattice, in VASP (2 atoms): 2,502 s on 16 vCPUs (AMD EPYC).", "PBEsol fit of a bulk lattice, in VASP (2 atoms): 775 s on 16 vCPUs (AMD EPYC).", "RPBE fit of a bulk lattice, in VASP (2 atoms): 839 s on 16 vCPUs (AMD EPYC).", "LDA fit of a bulk lattice, in VASP (2 atoms): 757 s on 16 vCPUs (AMD EPYC).", "PBEsol relaxation of a slab, in VASP, which ended unfinished (90 atoms): 16,104 s on 32 vCPUs (Intel Xeon).", "PBEsol relaxation of a slab, in VASP, 2 runs (66 to 90 atoms): 5,308 to 6,328 s each on 32 vCPUs (AMD EPYC).", "r²SCAN+rVV10 single point of a slab, in VASP (90 atoms): 34,173 s on 32 vCPUs (AMD EPYC).", "PBEsol relaxation of a slab, in VASP, 10 runs (4 to 13 atoms): 92 to 973 s each on 16 vCPUs (AMD EPYC).", "r²SCAN+rVV10 single point of a slab, in VASP, 11 runs (4 to 13 atoms): 353 to 4,130 s each on 16 vCPUs (AMD EPYC, Intel Xeon).", "PBEsol single point of a slab, in VASP, 3 runs (66 to 90 atoms): 15,302 to 34,270 s each on 32 vCPUs (AMD EPYC).", "PBEsol single point of a slab, in VASP, 11 runs (4 to 13 atoms): 109 to 1,658 s each on 16 vCPUs (AMD EPYC).", "RPBE single point of a slab, in VASP (90 atoms): 22,102 s on 32 vCPUs (Intel Xeon).", "RPBE single point of a slab, in VASP, 11 runs (4 to 13 atoms): 114 to 1,764 s each on 16 vCPUs (AMD EPYC).", "LDA single point of a slab, in VASP (90 atoms): 59,661 s on 32 vCPUs (AMD EPYC).", "LDA single point of a slab, in VASP, 11 runs (4 to 13 atoms): 99 to 1,469 s each on 16 vCPUs (AMD EPYC)."]}